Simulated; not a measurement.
{"formula": "MgSeO3", "space_group": "Pnma", "property": "relaxed structure and formation energy", "method": {"name": "r²SCAN", "program": "dft", "known_error": "On oxides and halides in our tests, it missed measured formation enthalpies by 0.07 eV per atom and volumes by 1% on average. Its competing phases and elements may have used one too. Put on one zero, their energies agreed within 0.13 meV per atom in nine of ten, but about one magnetic run in fifty ended in another state."}, "notes": ["A learned potential took the relaxation's first steps, and DFT finished it. No distortion of lower symmetry was looked for, except any that an order of spins or orbitals brings, so the crystal may be unstable against one.", "The hull is built from a list of measured and predicted phases of these elements, in the same method. Most of those were relaxed by a learned potential and then loosely by DFT, which in a few left the potential's cell as it was.", "A label such as O1 counts that element's sites, in the structure's order.", "The formation energy is relative to hcp Mg, trigonal Se and O₂ molecules.", "A real form can lie above another if it is made at high pressure or temperature. DFT can also misrank two forms, as r²SCAN puts rutile above anatase, and hcp Co above bcc.", "The gap in r²SCAN is typically 20 to 30% too narrow, by our tests."], "values": {"formation_energy_eV_per_atom": -1.753, "energy_above_hull_meV_per_atom": 37, "cohesive_energy_eV_per_atom": 4.31, "band_gap_eV": 4.66, "gap_is_direct": false, "least_direct_gap_eV": 4.97, "density_g_per_cm3": 4.42, "volume_Å3_per_atom": 11.38, "magnetic_order": "none", "dimensions_of_bonding": 3, "is_polar": false, "nearest_neighbours_Å": {"Se–O": 1.72, "Mg–O": 2.09}, "neighbours": {"Mg": "6 O (2 at 2.09, 2 at 2.15 and 2 at 2.19 Å) [MgO₆ octahedron, angles 85 to 95°]", "Se": "3 O (1 at 1.72 and 2 at 1.73 Å) [SeO₃ trigonal pyramid]", "O1": "1 Se at 1.72 Å and 2 Mg at 2.15 Å", "O2": "1 Se at 1.73 Å and 2 Mg at 2.09 and 2.19 Å"}, "shortest_distances_of_other_pairs_Å": {"Mg–Mg": 3.83}, "lowest_mixture_of_other_formulas": [{"formula": "Mg2Se3O8", "space_group": "C2/c", "share_of_atoms": 0.867, "formation_energy_eV_per_atom": -1.538, "structure_is_by_analogy": true}, {"formula": "MgO", "space_group": "Fm-3m", "share_of_atoms": 0.133, "formation_energy_eV_per_atom": -2.973, "structure_is_from": "the Materials Project"}], "energy_above_that_mixture_meV_per_atom": -24}, "measured": ["Measured on MgSeO3 (amorphous): formation enthalpy -892.22 kJ/mol, or -1.8494 eV/atom (298 K).", "Measured on MgSeO3 (phase not stated): formation enthalpy -899.75 kJ/mol (298 K).", "Measured on MgSeO3 (phase not stated): formation enthalpy -900.34 kJ/mol, or -1.8663 eV/atom (298.15 K, solution calorimetry)."], "structure": {"cell": {"a": 5.933, "b": 7.663, "c": 5.004}, "sites": [["Mg", "4a", 0, 0, 0], ["Se", "4c", 0.0224, 0.25, 0.4819], ["O", "4c", 0.0691, 0.25, 0.8208], ["O", "8d", 0.1825, 0.0787, 0.3619]], "relaxed_in": "r²SCAN", "before_relaxation": {"source": "a calculated one from the Materials Project", "space_group": "Pnma", "cell": {"a": 5.917, "b": 7.648, "c": 5.016}, "sites": [["Mg", "4a", 0, 0, 0], ["Se", "4c", 0.0203, 0.25, 0.482], ["O", "4c", 0.0685, 0.25, 0.8209], ["O", "8d", 0.1819, 0.0782, 0.361]]}}, "notes_on_the_results": {"notes": ["Through its 6 O, Mg shares corners with 6 Mg (Mg–O–Mg 126 to 130°) and 6 Se. Through its 3 O, Se shares corners with 6 Mg.", "The crystal lies 37 meV per atom above another structure of this formula, one built by analogy with a form of NiSeO₃, in space group C2/c. That structure has a formation energy of −1.790 eV per atom and 13.7 Å³ per atom, and is listed with 80 atoms in its primitive cell. On its own mesh of k-points, that structure's gap is 4.5 eV in r²SCAN.", "The relaxed crystal is itself among the listed phases, one from the Materials Project, and the Materials Project or the COD lists a sample in its space group.", "No moments survive from a start with parallel spins.", "The band gap is indirect, from the zone-boundary point k = (0, 0.5, 0) to the zone-boundary point k = (0, 0.5, 0.5). The least direct gap lies at a point near k = (0, 0.42, 0.23). Here k is in the reciprocal axes of the conventional cell."]}, "run_times": {"relaxation_and_ground_state": ["r²SCAN single point, 2 runs (20 atoms): 9 s (54 k-points, spin-polarised) and 27 s (180 k-points) on 4 vCPUs (AMD EPYC).", "r²SCAN relaxation (20 atoms, 54 k-points, 7 steps): 5 s on 16 vCPUs (AMD EPYC).", "r²SCAN single point with band energies (20 atoms, 54 k-points, bands at 74 k-points): 7 s on 16 vCPUs (AMD EPYC).", "r²SCAN single point with band energies, 3 runs (20 atoms, 54 k-points): from 8 s to 9 s (both of those: bands at 10 k-points) on 4 vCPUs (AMD EPYC), summing to 26 s.", "Together these used 7.3 vCPU-minutes."]}}